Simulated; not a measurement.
{"formula": "SiBPN4", "space_group": "R3", "property": "electronic permittivity and Born charges", "method": {"name": "HSE06 perturbation theory, with the ions held, on the structure from r²SCAN", "program": "dft", "known_error": "In our tests of HSE06 on 19 crystals without moments, the electronic permittivity was typically 2% from the measured one, and at worst 35% too low."}, "notes": ["The indices and the reflectance, at normal incidence, hold well below the gap and above the vibrations, and the polarisability is by Clausius and Mossotti's relation. A single permittivity is a mean over directions, and the single index and the reflectance follow from the mean electronic permittivity. The principal indices are listed lowest first, and the birefringence is their spread.", "Tensors have x along a and y in the plane of a and b, and a Born tensor is that of the atom at its site's listed position, with a row for each direction of the field. An element's sites are numbered in the structure's order.", "The structure's stability wasn't tested in HSE06.", "The remaining notes are on the crystal's structure and ground state.", "The gap in r²SCAN is typically 20 to 30% too narrow, by our tests."], "structure": {"cell": {"a": 4.579, "c": 13.552}, "sites": [["Si", "3a", 0, 0, 0], ["B", "3a", 0, 0, 0.3869], ["P", "3a", 0, 0, 0.7675], ["N", "3a", 0, 0, 0.88], ["N", "9b", 0.0115, 0.3212, 0.3848]], "relaxed_in": "r²SCAN", "starting_structure": "a calculated one from the Alexandria database"}, "values": {"electronic_permittivity": 3.46, "refractive_index": 1.86, "principal_refractive_indices": [1.848, 1.868, 1.868], "birefringence": 0.021, "reflectance_below_the_gap": 0.091, "electronic_polarisability_Å3_per_formula_unit": 8.83, "electronic_permittivity_tensor": [[3.49, 0, 0], [0, 3.49, 0], [0, 0, 3.41]], "born_charges_e": [{"site": "Si", "mean": 3.59, "tensor": [[3.25, 0.04, 0], [-0.04, 3.25, 0], [0, 0, 4.29]]}, {"site": "B", "mean": 2.04, "tensor": [[2.84, 0.17, 0], [-0.17, 2.84, 0], [0, 0, 0.45]]}, {"site": "P", "mean": 3.98, "tensor": [[3.66, -0.19, 0], [0.19, 3.66, 0], [0, 0, 4.6]]}, {"site": "N1", "mean": -2.52, "tensor": [[-1.42, 0.04, 0], [-0.04, -1.42, 0], [0, 0, -4.72]]}, {"site": "N2", "mean": -2.36, "tensor": [[-2.46, 0.13, -0.49], [0.17, -3.1, -0.3], [-0.54, -0.38, -1.54]]}]}, "ground_state": {"method": "r²SCAN", "program": "dft", "energy_above_hull_meV_per_atom": 26, "magnetic_order": "none"}, "run_times": {"this_property": ["HSE06 single point (7 atoms, 50 k-points): 5 s on 16 vCPUs (AMD EPYC).", "HSE06 DFPT permittivity and Born charges with their ground state (7 atoms, 50 k-points, further k-points of its own for the field's response): 13 s on 16 vCPUs (AMD EPYC).", "Together these used 4.8 vCPU-minutes."]}}